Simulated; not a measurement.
{"material": "amorphous B₅₈Si₃₅Al₇ oxide", "family": "silicate glasses and oxynitrides", "design": {"base": "B", "second": "Si", "second_percent": 35, "third": "Al", "third_percent": 7, "fourth": null, "fourth_percent": 0, "nitrogen": 0}, "nominal_atomic_percent": {"Al": 2.62, "B": 21.68, "O": 62.62, "Si": 13.08}, "method": "The learned potential PET-MAD-S 1.6 cooled 6 melts of about 99 atoms (starting temperature 3800 to 4400 K) at 100 to 120 K/ps, with its pressure corrected to DFT's, to 45% of their starting temperature, and then to 300 K in a few ps. r²SCAN+rVV10 then relaxed each glass's atoms and volume at 0 K. Springs kept the hot anions from pairing. So fast a quench leaves more disorder than a real glass has, and the composition may really crystallise or unmix. VASP then calculated the cells in r²SCAN+rVV10 at one k-point, without spin. A cell counts as relaxed if no force is over 0.15 eV/Å. A learned potential proposes how the ions follow a strain or a field, and directions in which it slides are pinned. That can leave one cell's modulus a fifth too high. The moduli are Voigt's averages, an upper bound. Neighbours are counted within 1.32 times the cation's usual distance to its three nearest anions, and their means are over the cations. The mean bond length averages each kind of bond's median. The formation energy is from the elements' crystals and molecules, whose runs had their own cutoff and k-meshes, with no correction. The electrons' responses are plain r²SCAN's. The spectrum is of independent electrons on a finer mesh, with the empty bands raised by HSE06's shift. Tauc's line is fitted where α is 30,000 to 200,000 per cm, and no gap is given where it ends well below the cells' lowest transitions. The index is at 633 nm, from ε∞ in a finite field, with that spectrum's dispersion.", "check_against_measurements": {"summary": "Against measurements on dense films and bulk glasses of oxides and oxynitrides, this method's mean error, and its root-mean-square error in a change, were: density 1% low and 5% (45 cases); Young's modulus 18% low and 21% (29 cases); index 1% high and 3% (34 cases); dielectric constant κ 3% low and 37% (76 cases); Tauc gap 13% low and 23% (31 cases, and 1 with no value). Over amorphous materials of all sorts, they were 1% high and 2% for 50 bond lengths, and 1% high and 13% for 53 coordination numbers. No formation energy or thermal conductivity was compared.", "properties": {"density": {"bar": "met", "least_change_taken_as_resolved": "12%"}, "Young's modulus": {"bar": "missed, with an error in a change of 21% (23% among films), against a bar of 11% and 64% for predicting no change", "least_change_taken_as_resolved": "26%"}, "refractive index": {"bar": "missed, with an error in a change of 4.1% among films, against a bar of 3.5% and 19% for predicting no change", "least_change_taken_as_resolved": "7%"}, "dielectric constant κ": {"bar": "missed, with an error in a change of 37% (45% among films), against a bar of 15% and 90% for predicting no change", "least_change_taken_as_resolved": "57%"}, "Tauc gap": {"bar": "missed, with an error in a change of 23%, against a bar of 9% and 39% for predicting no change", "least_change_taken_as_resolved": "26%"}, "mean bond length": {"bar": "missed, with an error in a change of 2.7% among films, against a bar of 2% and 22% for predicting no change", "least_change_taken_as_resolved": "4%"}, "mean coordination number": {"bar": "missed, with an error in a change of 13% (15% among films), against a bar of 10% and 69% for predicting no change", "least_change_taken_as_resolved": "17%"}}}, "density_g_per_cm3": {"mean": 2.021, "standard_error": 0.045, "cells": 6}, "youngs_modulus_gpa": {"mean": 37.0, "standard_error": 2.182, "cells": 6}, "refractive_index": {"mean": 1.457, "standard_error": 0.012, "cells": 4}, "static_dielectric_constant": {"mean": 3.733, "standard_error": 0.181, "cells": 4}, "tauc_gap_ev": {"mean": 7.871, "standard_error": 0.074, "cells": 4}, "mean_coordination": {"mean": 3.419, "standard_error": 0.009, "cells": 6}, "mean_bond_length_angstrom": {"mean": 1.499, "standard_error": 0.002, "cells": 6}, "formation_energy_ev_per_atom": {"mean": -2.721, "standard_error": 0.005, "cells": 6}, "reuss_lower_bound_on_youngs_modulus_gpa": 22.115, "neighbours": {"Al": {"O": {"number": 4.0, "median_distance_angstrom": 1.732}}, "B": {"O": {"number": 3.0, "median_distance_angstrom": 1.366}}, "O": {"Al": {"number": 0.161, "median_distance_angstrom": 1.732}, "B": {"number": 1.04, "median_distance_angstrom": 1.366}, "Si": {"number": 0.839, "median_distance_angstrom": 1.619}}, "Si": {"O": {"number": 4.0, "median_distance_angstrom": 1.619}}}, "spectrum": {"note": "Near and below the gap it includes the defect states that so fast a quench leaves.", "photon_energy_ev": [6.9, 7.4, 7.9, 8.4, 8.9, 9.4, 9.9, 10.4, 10.9], "epsilon_2": [0.001, 0.007, 0.035, 0.128, 0.394, 0.855, 1.365, 1.716, 1.734]}, "notes_on_the_results": {"remarks": ["HSE06's highest filled and lowest empty levels at Γ, which may be a defect's, lie 6.85, 6.76, 6.39, 7.01 eV apart in the cells. It puts the six levels on each side of the gap 1.14 eV further apart, on average, than r²SCAN does.", "Tauc's line is fitted to the cells' mean r²SCAN spectrum of independent electrons, raised by that much, where α is 30,000 to 200,000 cm⁻¹. α first reaches 10,000 cm⁻¹ at 7.95 eV and 100,000 cm⁻¹ at 8.95 eV.", "The cells' own indices are 1.461, 1.470, 1.421, 1.474, and those cells' mean density is 1.990 g/cm³."]}, "run_times": ["melt and quench on the learned potential PET-MAD-S 1.6 (with VASP's single points, to correct its pressure), 6 runs (99 atoms): 4,042 to 4,708 s each on 4 vCPUs (AMD EPYC).", "r²SCAN+rVV10 relaxation in VASP, 6 runs (99 atoms): 222 to 1,326 s each on 16 vCPUs (AMD EPYC, Intel Xeon).", "r²SCAN response to a field in VASP, 4 runs (99 atoms): 1,326 to 1,464 s each on 16 vCPUs (AMD EPYC).", "r²SCAN+rVV10 force constants in VASP, 4 runs (99 atoms): 348 to 759 s each on 16 vCPUs (AMD EPYC, Intel Xeon).", "r²SCAN+rVV10 elastic constants in VASP, 6 runs (99 atoms): 585 to 1,079 s each on 16 vCPUs (AMD EPYC, Intel Xeon).", "HSE06 levels in VASP, 4 runs (99 atoms): 91 to 177 s each on 16 vCPUs (AMD EPYC, Intel Xeon).", "r²SCAN optical spectrum in VASP, 4 runs (99 atoms): 394 to 546 s each on 16 vCPUs (AMD EPYC).", "r²SCAN response to a field in VASP (again, by damped steps, as the Born charges had missed their sum rule) (99 atoms): 2,325 s on 16 vCPUs (AMD EPYC)."]}